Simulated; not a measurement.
{"formula": "HfNiCuIn", "space_group": "F-43m", "property": "optical response and colour of a metal", "method": {"name": "r²SCAN", "program": "dft", "known_error": "In our tests on 21 metals, its reflectance near 633 nm missed the measured one by 4 percentage points in the median, but by 19 to 28 in copper, TiN and AuAl₂, and in an earlier test by 38 in VN."}, "notes": ["The spectrum is that of independent particles, without local fields or spin–orbit coupling. The free electrons' damping isn't calculated, but taken as 0.1 eV. The transitions between bands are smeared by 0.1 eV, and their lifetimes, which would smooth peaks and dips, are left out.", "A reflectance is a flat surface's at normal incidence, and the colour is that of its mirror reflection in daylight. They and ε are means over polarisations. The film is free-standing and has that mean ε, and the sunlight is AM1.5G. The sphere is far smaller than the wavelength, and a value for a range is a mean over photon energy. The dip is the lowest clear local minimum from 390 to 750 nm, and its place is only rough.", "r²SCAN puts the filled d bands of Cu too high, so any transitions from them begin too low, in a true metal by some tenths of an eV.", "The lowest plasmon is taken as the first energy at which ε₁ rises through zero with an ε₂ under 2, or under 5 if that zero is sharp. The strongest peak of energy loss can lie far higher. Over 8 eV ε₁ often grazes zero, so the plasmon can be many eV wide, and another zero could have counted. Its energy hasn't been tested against measurement."], "structure": {"cell": {"a": 6.284}, "sites": [["Hf", "4a", 0, 0, 0], ["Ni", "4c", 0.25, 0.25, 0.25], ["Cu", "4d", 0.75, 0.75, 0.75], ["In", "4b", 0.5, 0.5, 0.5]], "relaxed_in": "r²SCAN", "starting_structure": "a calculated one from the Alexandria database"}, "values": {"unscreened_plasma_energy_of_free_electrons_eV": 3.88, "lowest_plasmon_eV": 13.66, "interband_onset_eV": 0.4, "reflectance_percent": {"450 nm": 39, "550 nm": 38, "633 nm": 49, "650 nm": 52}, "permittivity_at_633_nm": {"ε1": -1.2, "ε2": 14}, "dip_in_reflectance": {"wavelength_nm": 530, "reflectance_percent": 37}, "interband_ε2": {"0.5 eV": 6.8, "0.75 eV": 31, "1 eV": 39, "1.25 eV": 30, "1.5 eV": 24, "2 eV": 13, "3 eV": 12, "5 eV": 13}, "plasmonic_quality_−ε1/ε2_at_633_nm": 0.09, "colour_CIELAB": {"L*": 70, "a*": 7, "b*": 1, "C*": 8}, "sunlight_absorbed_by_an_opaque_piece_percent": 49, "daylight_through_a_10_nm_film_percent": 37, "absorption_of_a_small_sphere_in_water_um2_per_um3": {"400 to 700 nm": 15, "700 to 1350 nm": 5.2}, "mean_interband_ε2_from_800_to_2500_nm": 29}, "ground_state": {"method": "r²SCAN", "program": "dft", "energy_above_hull_meV_per_atom": 13, "magnetic_order": "none"}, "notes_on_the_results": {"notes": ["The mean ε₁ first rises through zero at 0.52 eV, but with an ε₂ of 20 that is too damped to count as a plasmon. The lowest zero that is sharp, or has little loss, is the plasmon at 13.66 eV.", "Up to 8 eV, the mean ε₂ of the transitions between bands has local peaks of 39 at 1.0 eV and 17 at 3.8 eV. It first reaches 1 at 0.40 eV. A clear window, in which it stays under 1 just above the plasmon, is looked for only where the plasmon lies under 5 eV.", "Between 0.5 and 5 eV, a small sphere of it in water absorbs with its most prominent peak at 2.14 eV, where its cross-section for each volume is 17 μm² per μm³ and ε is 1.8 + 11i. By 5 eV that cross-section has risen further, to 41. The sphere's plasmon needs ε₁ near −3.5 and a small ε₂."]}, "run_times": {"this_property": ["r²SCAN single point with independent-particle optics (4 atoms, 1,024 k-points, 69 bands, k·p interpolation between the k-points): 35 s on 4 vCPUs (AMD EPYC)."]}}